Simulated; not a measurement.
{"formula": "LaSiBO5", "space_group": "P3_1", "property": "Pockels effect", "method": {"name": "r²SCAN perturbation theory for χ⁽²⁾, the Raman tensors, the Born charges and the vibrations at Γ, in a clamped cell at 0 K and at low optical frequency", "program": "The DFT code, with our own scripts for combining those by Veithen, Gonze and Ghosez's formula", "known_error": "In our tests on ten bulk crystals with gaps over 1.5 eV in r²SCAN, a main entry was typically 16% from the measured one and 0.6 to 1.3 times it, but three or four times off against films of AlN and GaN, and other entries were rougher."}, "notes": ["r is in Voigt's notation, with x along a and z along c. Symmetry gives the entries that aren't listed, and all change sign in the inverted crystal.", "Each largest value is over all polarisations of the light and directions of the field. The field's sense, which isn't given, is the one that makes r positive, and its parts' signs follow that.", "A field E changes the refractive index n by −n³rE/2.", "The remaining notes are on the crystal's structure and ground state.", "The gap in r²SCAN is typically 20 to 30% too narrow, by our tests."], "values": {"largest_r_pm_per_V": 0.72, "largest_n3r_pm_per_V": 4.27, "largest_n3r_over_the_permittivity_along_the_field_pm_per_V": 0.4, "of_the_largest_r": {"light_polarised": "at θ = 63° from z and φ = −8° from x", "field": "at θ = 73° from z and φ = 156° from x", "electrons_part_pm_per_V": 0.3, "ions_part_pm_per_V": 0.42, "clamped_permittivity_along_the_field": 10.6, "vibrations_that_give_most": [{"frequency_cm-1": 112, "part_pm_per_V": 0.12, "kinetic_energy": "68% on La and 28% on O"}]}, "r_pm_per_V": {"r33": 0.61, "r11": -0.44, "r22": -0.37, "r51": -0.28, "r13": 0.12, "r41": -0.08}, "electrons_parts_pm_per_V": {"r33": 0.23, "r11": -0.28, "r22": -0.12, "r51": -0.13, "r13": -0.13, "r41": 0.0}, "ions_parts_pm_per_V": {"r33": 0.37, "r11": -0.16, "r22": -0.25, "r51": -0.15, "r13": 0.25, "r41": -0.08}, "refractive_indices_for_light_polarised": {"across c": 1.803, "along c": 1.818}}, "structure": {"cell": {"a": 6.89, "c": 6.738}, "sites": [["La", "3a", -0.0008, 0.4094, 0], ["Si", "3a", 0.4155, 0.002, 0.1683], ["B", "3a", 0.0122, 0.8989, 0.979], ["O", "3a", 0.0524, 0.0011, 0.7851], ["O", "3a", 0.1348, 0.6068, 0.6611], ["O", "3a", 0.1532, 0.3465, 0.361], ["O", "3a", 0.3324, 0.1414, 0.3136], ["O", "3a", 0.5458, 0.3987, 0.6716]], "relaxed_in": "r²SCAN", "starting_structure": "a calculated one from the Materials Project"}, "ground_state": {"method": "r²SCAN", "program": "dft", "energy_above_hull_meV_per_atom": 0, "magnetic_order": "none"}, "notes_on_the_results": {"notes": ["The electrons' response keeps r²SCAN's own gap, which is about 5.2 eV on its k-mesh, though a mesh can miss the band edges. The cell is clamped, as above its acoustic resonances, so the part that a piezoelectric strain adds is left out.", "The product n³r is largest for about the same light and field as r.", "The ratio of n³r to the clamped permittivity along the field is largest for about the same light and field as r."]}, "run_times": {"this_property": ["r²SCAN DFPT Raman tensors and χ⁽²⁾ with their ground state (24 atoms, 3×3×3 k-mesh, further k-points of its own for the field's response): 1.9 min on 16 vCPUs (Intel Xeon).", "r²SCAN DFPT Γ-point phonons, permittivity and Born charges with their ground state (24 atoms, 4×4×4 k-mesh, further k-points of its own for the field's response): 89 s on 16 vCPUs (Intel Xeon).", "Together these used 53 vCPU-minutes."]}}